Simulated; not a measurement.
{"fragment": "Rh(cyclo[CCHCHCHCH])(CH2CHCHCH2)", "formula": "RhC9H10", "face": "Rh(111)", "about": "Part of a network of reactions for the thermal atomic layer deposition of Rh on itself. The slab was cut from the crystal at rev-vdW-DF2's lattice (a = 3.811 Å), and is 6.6 Å thick, with its lowest 50% of atoms held. In rev-vdW-DF2's tests of this slab with Cl, CO and an adatom, a finer k-mesh than the energies' moved an energy of adsorption by up to 0.01 eV (0.6%), a wider cell (where the site was the same) by 0.04 eV (2.1%), and more held layers by 0.06 eV (3.0%), where the percentages are of those energies' mean size. The clean slab has no moment in rev-vdW-DF2, but r²SCAN+rVV10 has a magnetic state that is 3 meV an atom lower, which isn't used.", "method": "Plane-wave PAW DFT. rev-vdW-DF2 made the structures and vibrations, from starts that learned potentials proposed, and r²SCAN+rVV10, optB88-vdW and RPBE are single points on those structures. optB88-vdW is close kin to rev-vdW-DF2, so their agreement shows little, and RPBE has no dispersion, so it binds large fragments too weakly. A star marks what is adsorbed. Each fragment is alone in its cell on a clean face, where a film that grows is crowded and rough. Energies are electronic, with no zero-point energy unless they say so. The slab is Rh100, with its lowest 50 atoms held, in a cell of 1.57 nm² by 25 Å, with a dipole correction. Its k-mesh is 2×2 shifted for structures and 3×3 for energies, which are extrapolated from a Gaussian smearing of 0.2 eV. Each energy had a search for lower electronic states. rev-vdW-DF2's also tested for a magnet, and the other methods have spin only where it found one. Free molecules and solids were relaxed in rev-vdW-DF2 too, in cells and meshes of their own, and each method has one cutoff for them and the slab. Atoms count as bonded within 1.22 times the sum of their covalent radii plus 0.1 Å, and hollows of different stacking aren't told apart. Wavenumbers are with the slab held still, so by the reduced mass the stretch of a bond to one of its atoms is too low, by up to about half where that atom is much the lighter.", "search": "The learned potential PET-MAD relaxed 112 starts, which were made by docking it at random sites. It then tried 96 changes to the lowest. Another learned potential relaxed 144 more starts. DFT relaxed 4 of the proposed structures.", "known_errors": ["Against 9 binding energies of H, O and small molecules on Ru, Rh and Ir, derived from measurements, the mean absolute error was 0.33 eV (29% of the mean size) in rev-vdW-DF2, 0.49 (43%) in r²SCAN+rVV10, 0.33 (29%) in optB88-vdW and 0.29 (25%) in RPBE. In rev-vdW-DF2, all of them were too strong. RPBE's error is mostly that of NH₃ and two alkanes, which it binds too weakly or not at all. In rev-vdW-DF2, 7 differences between them of over 0.2 eV (0.61 on average) were 25% off, and 100% had the right sign. So rev-vdW-DF2 missed our pass mark (0.2 eV and 25%, with differences under 50% off and 85% right in sign). Trends between faces are barely tested. No measured case had a halogen, a precursor or a large ligand, or was on Mo or a compound.", "In all 26 whole reactions that were checked against tabulated enthalpies (of metal halides, carbonyls and RuO₄), all four methods put the way from the gaseous precursor to the film too far uphill, by a mean 1.6 to 1.9 eV a molecule (47% to 57% of the mean size). Their spread doesn't show this error, and how it's shared among the steps is unknown.", "A random 75 early fragments were searched again, about three times as hard and from another seed. In rev-vdW-DF2 that found a state over 0.1 eV lower (3% of a mean formation energy) in 6 of them, by at most 0.8 eV. The larger ones among them had had about 50 to 65 starts on PET-MAD, where later ones have 112."], "first_starts_that_became_something_else_on_PET-MAD": {"Rh(cyclo[CCHCHCHCH])(CH2CHCCH2)* + H*": 2, "Rh(cyclo[CCHCHCHCH])(CH2CHCHCH)* + H*": 1, "Rh(cyclo[CCHCHCHCH])* + CH2CHCHCH2*": 1, "Rh(cyclo[CCHCHCHCH])(CH2CH)2*": 1}, "formation_energy_eV": {"reaction": "Rh(solid) + 9 CH4(g) → Rh(cyclo[CCHCHCHCH])(CH2CHCHCH2)* + 13 H2(g)", "rev-vdW-DF2": 7.72, "r²SCAN+rVV10": 8.44, "optB88-vdW": 7.8, "RPBE": 10.99, "range": "3.27 eV, 37% of their mean size (0.72 eV without RPBE)", "signs": "agree"}, "in_rev-vdW-DF2": {"bonded": "Rh to 4 Rh; C to 1 Rh (×7)", "bonds_to_the_slab_Å": {"Rh1–Rh(s)": [2.48, 2.56, 2.76, 3.13], "C7–Rh(s)": [2.35], "C9–Rh(s)": [2.15], "C12–Rh(s)": [2.12], "C13–Rh(s)": [2.13], "C15–Rh(s)": [2.24], "C17–Rh(s)": [2.17], "C19–Rh(s)": [2.26]}, "own_bonds_Å": {"Rh1–C2": 2.12, "Rh1–C5": 2.14, "C2–C5": 1.42, "C5–C7": 1.44, "C7–C9": 1.44, "Rh1–C12": 1.97, "C12–C13": 1.49, "C13–C15": 1.48, "C15–C17": 1.44, "C12–C19": 1.45, "C17–C19": 1.47}, "bader_charge_e": -0.16, "bader_charges_e": {"Rh1": 0.29, "C2": -0.11, "C5": -0.07, "C7": -0.09, "C9": -0.13, "C12": -0.18, "C13": -0.09, "C15": -0.09, "C17": -0.09, "C19": -0.1}, "work_function_eV": {"clean": 5.42, "with_it": 4.43}, "d_band_centre_of_the_bonded_atoms_when_clean_eV": -1.77, "largest_move_of_a_slab_atom_Å": 0.31, "wavenumbers_cm-1": "57 80 99 109 110 136 166 226 270 292 307 312 334 383 399 414 445 515 570 603 701 719 751 754 767 786 825 842 870 873 890 930 943 950 952 995 1005 1024 1118 1152 1184 1198 1212 1255 1284 1285 1341 1367 1421 1467 2887 2965 3007 3025 3029 3040 3075 3083 3094 3112", "poses_and_their_eV_above_it_on_the_structures_mesh": [["Rh to 4 Rh; C to 1 Rh (×7)", 0.0], ["Rh to 4 Rh; C to 1 Rh (×8)", 0.02], ["Rh to 3 Rh; C to 1 Rh (×6)", 0.05], ["Rh to 4 Rh; C to 1 Rh (×7)", 0.06]], "structure_Å": "Rh1 0.00 0.00 2.03; C2 0.28 -0.52 4.06; H3 -0.72 -0.44 4.49; H4 1.07 0.00 4.60; C5 0.63 -1.64 3.25; H6 1.68 -1.92 3.12; C7 -0.37 -2.49 2.65; H8 -1.41 -2.29 2.90; C9 -0.07 -3.79 2.11; H10 0.92 -4.21 2.34; H11 -0.87 -4.54 2.22; C12 0.63 1.86 2.15; C13 2.05 2.32 2.11; H14 2.83 1.77 2.65; C15 2.00 3.79 2.19; H16 2.84 4.40 2.54; C17 0.63 4.23 2.23; H18 0.30 5.19 2.63; C19 -0.22 3.03 2.21; H20 -1.25 3.03 2.57; Rh(s) -0.12 -2.62 0.31; Rh(s) -1.54 -0.30 -0.01; Rh(s) -0.13 2.05 0.18; Rh(s) 1.35 -0.34 -0.03; Rh(s) 2.60 2.04 0.08; Rh(s) 1.27 4.42 0.17"}, "notes_on_the_results": {"doubts": ["It has a ring that lies on the slab, and holds its Rh by only one carbon, so it's well on the way to splitting."]}, "run_times": ["a search for a fragment's poses with the learned potential PET-MAD (120 atoms): 1,234 s on 16 vCPUs (AMD EPYC).", "relaxations with a learned potential, and not DFT (120 atoms): 30 s on one shared H100.", "rev-vdW-DF2 relaxation of a slab, 5 runs (100 to 120 atoms): 59 to 526 s each on 16 vCPUs (AMD EPYC).", "rev-vdW-DF2 single point on a slab, with a search for lower electronic states, 4 runs (100 to 120 atoms): 37 to 1,128 s each on 16 vCPUs (AMD EPYC).", "r²SCAN+rVV10 single point on a slab, with a search for lower electronic states, 2 runs (100 to 120 atoms): 352 to 384 s each on 16 vCPUs (AMD EPYC).", "optB88-vdW single point on a slab, with a search for lower electronic states, 2 runs (100 to 120 atoms): 75 to 990 s each on 16 vCPUs (AMD EPYC, Intel Xeon).", "RPBE single point on a slab, with a search for lower electronic states, 2 runs (100 to 120 atoms): 57 to 315 s each on 16 vCPUs (AMD EPYC, Intel Xeon).", "rev-vdW-DF2 force constants of an adsorbate by finite differences in the DFT code, 4 runs (120 atoms): 992 to 4,288 s each on 16 vCPUs (AMD EPYC, Intel Xeon)."]}